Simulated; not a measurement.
{"property": "binding of a point defect to a dislocation", "host": "GaAs", "host_structure": "zinc-blende", "dislocation": "Frank partial of vacancy type", "burgers_vector": "1/3⟨111⟩, 3.27 Å long", "line": "⟨110⟩", "fault_plane": "{111}", "core": "Ga core", "form": "a bonding that the learned potential proposed, split or spread over 8 Å", "defect": "Fe in place of Ga", "series": ["Substitutes for Ga, and its vacancy, at the Frank partial of vacancy type (Ga core) in GaAs, by defect", "Fe in place of Ga at the dislocations of GaAs, by dislocation"], "definition": "The defect's energy in the perfect crystal less that at its best place found at the core, each over the same cell without it, so that a positive value means attraction. The defect is defined by the atoms added and removed, and may take any shape. The main value has the Fermi level at the middle of each method's own gap, and on each side the charge that HSE06 makes stable there, among those found. The cores' own bands keep their filling.", "cell": "A periodic cell of 616 atoms, 16.0 Å long along the line, has two straight dislocations of opposite sign, joined by a ribbon of intrinsic stacking fault. Each lies 18 Å from the nearest other, and the cell was strained to cancel its mean stress, except along the line. The two cores are chemically unlike, and can carry opposite charges, which shifts each one's electrostatic potential. One dislocation takes the defect.", "method": "Plane-wave PAW DFT in our DFT code, at 0 K, with no vibrations or spin–orbit coupling. Every run has a cutoff of 330 eV (the middle of its fade, and below the program's default for many elements), with our DFT code's larger frozen core for As, and Gaussian smearing of 0.01 eV. r²SCAN relaxed the structures, at its own lattice. The values in HSE06 and a dielectric-dependent r²SCAN hybrid (8.6% exact exchange, which is 1/ε∞ in r²SCAN) are single points on those. Each supercell's energy follows our DFT code's search for lower electronic states, magnetic ones included. The reference is a perfect supercell of 576 atoms with the same length along the line. Forces are under 0.02 eV/Å, at the k-point (¼, ¼, ¼). Charged cells have Kumagai and Oba's correction, with r²SCAN's static permittivity (a mean of 13.7), and the two cells are aligned by the potential at the atoms farthest from the cores. A charge counts only where our own test finds its carriers bound to the defect, and not spread through the cell or along a core. A carrier that only a hybrid's own relaxation would trap is missed.", "search": "At the core the learned potential PET-OMat made 62 relaxations, from unlike sites and from random leaps. At each charge of the main search another learned potential relaxed 42 starts. DFT relaxed 17 structures: the lowest of those and some sites picked for their strain or bonding, and at other charges its own lowest. The perfect crystal was searched likewise, with 4 in DFT. At the charge 0 at the core, HSE06 was also run on a structure of lower spin (3 As + 2 Ga at 2.39–2.73 Å, 0.3 Å from the core's middle), which in r²SCAN has 3 μB and lies 0.02 eV above the best. Each hybrid that ran at that charge takes the lower of the two, which in HSE06 is that structure.", "known_errors": "This kind of calculation missed its small check against measurements. In Si, r²SCAN binds neutral O 44% and neutral B 90% more strongly than measured, and neutral Au 53% more weakly, though measurements average over sites. A weaker check of sites, mostly against images of nitride alloys, passed with 9 of 10: in eight cases in GaN, AlN and diamond (four from one experiment) r²SCAN puts the solute on the observed side of the core, as its size alone would, and in GaN it picks the dislocation that gathers more Al, but not the one that gathers more Mg. Binding energies in other hosts, and the charge levels, are unchecked. In 15 repeats, a cell with 1.8 times the atoms changed r²SCAN's binding by 0.025 eV (3%) on average, and by up to 0.08 eV (20%) for a charged dopant in GaAs. In 5, a longer line changed it by 0.016 eV (1%) on average. In 29 random cases, two searches from different seeds, one twice as wide and neither with exchanges of atoms, gave main values within 0.05 eV in 25. For a vacancy and an interstitial in SiC they differed by 0.6 and 0.7 eV (19 and 66%). In 6 cases the energy at some charge differed by over 0.1 eV, so the other charges and the levels are less sure. On 67 bindings in 14 semiconductors, r²SCAN in VASP differed by 0.024 eV (2%) on average, and at most by 0.18 eV (43%), for Cu in InP. That leaves out five in which VASP ended in another spin state, and those in which it gave no value. In 58 tests of r²SCAN, PBEsol and RPBE on small cells, these settings gave forces within 0.5% of those at 600 eV with the default cores.", "doubts": ["A charged defect's binding here includes the electrostatic potential of a charged line, which depends on the distance to the other core, and in a real crystal on its screening."], "charge": {"at_the_core": -1, "in_the_perfect_crystal": -1}, "binding_energy_eV": {"r²SCAN": 0.57, "HSE06": 0.38, "dielectric-dependent r²SCAN hybrid": 0.5}, "agreement": "All find attraction. They span 0.19 eV, or 39% of their mean size.", "by_charge": {"+1": {"r²SCAN at the core": "3 As + 2 Ga at 2.40–2.72 Å, 4.0 μB", "r²SCAN in the perfect crystal": "leaves holes in a band"}, "0": {"r²SCAN at the core": "4 As + 1 Ga at 2.38–2.96 Å, 5.0 μB", "r²SCAN in the perfect crystal": "4 As at 2.43 Å, 5.0 μB", "binding_eV": {"r²SCAN": 0.39, "HSE06": 0.52}}, "−1": {"r²SCAN at the core": "4 As + 1 Ga at 2.37–2.65 Å, 4.0 μB", "r²SCAN in the perfect crystal": "4 As at 2.42 Å, 4.0 μB", "binding_eV": {"r²SCAN": 0.57, "HSE06": 0.38}}, "−2": {"r²SCAN at the core": "4 As + 1 Ga at 2.36–2.53 Å, 3.0 μB, but not stable while the clean core is neutral, so the core itself may hold these carriers", "r²SCAN in the perfect crystal": "4 As at 2.37 Å, 3.0 μB, and metastable, as freeing carriers to a band gains 0.41 eV"}}, "charge_levels": {"about": "Transitions between the charges that count, in eV above the perfect crystal's valence edge, so with no shallow, hydrogen-like ones. HSE06 has only the charges that r²SCAN makes stable, or nearly so, in or near its gap, at the core or in the crystal. The core's are given only within the window in which the clean core stays neutral, as judged by the clean array's bands and by opening a bond to trap two carriers.", "r²SCAN": {"crystal's_gap": 0.96, "in_the_perfect_crystal": {"0/−1": 0.48}, "window": [0.09, 0.85], "at_the_core": {"+1/0": 0.18, "0/−1": 0.3}, "binding_eV_with_the_Fermi_level_at_the_window's_ends": [0.48, 0.57]}, "HSE06": {"crystal's_gap": 1.36, "in_the_perfect_crystal": {"0/−1": 0.36}, "window": [0.1, 1.22], "at_the_core": {"+1/0": 0.32, "0/−1": 0.5}, "binding_eV_with_the_Fermi_level_at_the_window's_ends": [0.74, 0.38]}}, "by_place": {"about": "r²SCAN's binding at each unlike place that it relaxed, with the charge 0 there and in the perfect crystal.", "columns": ["x from the core's middle (Å)", "y", "the clean site's volume (% over the crystal's)", "nearest atoms", "binding (eV)"], "rows": [[-2.2, 0.1, -3.2, "4 As + 1 Ga at 2.38–2.96 Å", 0.39], [-2.3, 0.1, -3.2, "4 As + 1 Ga at 2.38–2.97 Å", 0.38], [0.3, -0.2, 9.4, "3 As + 2 Ga at 2.39–2.73 Å, with 3 μB, for 5 in the crystal", 0.37], [0.3, -0.2, 9.4, "3 As + 2 Ga at 2.39–2.74 Å, with 3 μB, for 5 in the crystal", 0.35], [5.2, -1.4, 13.6, "4 As at 2.46–2.57 Å", 0.14], [-6.7, 13.2, -0.2, "4 As at 2.42–2.43 Å", 0.0, "between the dislocations"], [-3.5, 3.4, -5.7, "4 As at 2.39–2.41 Å", -0.02]]}, "structures_in_r²SCAN": {"about": "Of the main states. Atoms are given in Å from the guest, with z along the line, and at the core y normal to {111}. The crystal's nearest neighbours are 2.45 Å apart. A Löwdin charge depends on its basis, and suits only a comparison of the two places.", "clean_core": {"period_ang": 8.02, "in_8.02_ang_of_line": {"rings_of_3_4_5_or_7_atoms": {"4": 2, "5": 7, "7": 6}, "atoms_without_their_four_usual_neighbours": {"As bonded to 5 Ga": 2, "Ga bonded to 3 As and 1 Ga": 6}}, "shortest_and_longest_bonds_ang": {"Ga–As": [2.38, 2.72], "Ga–Ga": [2.4, 2.47]}, "least_and_greatest_bond_angle_deg": [75, 157]}, "at_the_core": {"ang_from_the_core's_middle": 2.1, "side": "the extra half-plane's (compressed)", "clean_site's_Voronoi_volume_percent_over_the_crystal's": -3.2, "clean_site's_neighbours": {"As": 4}, "electron's_potential_energy_at_the_clean_site_over_the_far_atoms'_eV": -0.09, "nearest_atoms": "4 As + 1 Ga at 2.37–2.65 Å", "ang_off_its_site": 0.32, "host_atoms_that_moved_over_0.3_bonds": 0, "Lowdin_charge_e": 1.02, "moment_added_to_the_cell_muB": 4.0, "guest's_Hirshfeld_moment_muB": 3.31, "charge_correction_eV": 0.05, "atoms": ["Fe 0.00 0.00 0.00", "As -0.28 2.36 0.02", "As 1.02 -0.67 -2.16", "As 1.03 -0.67 2.16", "As -2.37 -0.81 0.02", "Ga 2.62 -0.39 -0.01", "Ga 1.92 3.11 0.76", "Ga 0.73 -3.10 2.04", "Ga 0.73 -3.11 -2.04", "Ga -1.37 3.20 -1.98", "Ga -1.45 3.16 2.00", "Ga -0.37 0.04 4.06", "Ga -0.37 0.04 -4.07", "Ga -3.62 -0.01 -1.92", "Ga -3.65 -0.02 1.96", "Ga -2.66 -3.22 0.01", "As 3.82 1.75 0.01", "As 1.81 -3.87 0.00"]}, "in_the_perfect_crystal": {"nearest_atoms": "4 As at 2.42 Å", "ang_off_its_site": 0.0, "host_atoms_that_moved_over_0.3_bonds": 0, "Lowdin_charge_e": 0.96, "moment_added_to_the_cell_muB": 4.0, "guest's_Hirshfeld_moment_muB": 3.33, "charge_correction_eV": 0.05, "atoms": ["Fe 0.00 0.00 0.00", "As 1.15 -0.81 1.97", "As -0.01 2.42 0.00", "As -2.29 -0.80 0.00", "As 1.15 -0.81 -1.97", "Ga 0.02 -0.02 3.98", "Ga -2.32 -3.24 0.00", "Ga 2.28 3.26 0.00", "Ga 0.03 -0.02 -3.98", "Ga -3.47 -0.02 1.97", "Ga -1.14 3.28 1.97", "Ga -3.47 -0.02 -1.98", "Ga -1.14 3.28 -1.98", "Ga 3.45 -0.02 2.01", "Ga 1.17 -3.25 2.01", "Ga 3.45 -0.02 -2.02", "Ga 1.17 -3.24 -2.02"]}}, "run_times": ["r²SCAN relaxation of the host alone in the dipole's cell, with a search for lower electronic states, in our DFT code (616 atoms): 56 s on one H200.", "a search of a defect's sites and shapes, with the learned potential PET-OMat, 2 runs (576 to 616 atoms): 133 to 202 s each on 16 vCPUs (AMD EPYC, Intel Xeon).", "r²SCAN relaxation of the defect in the dipole's cell, with a search for lower electronic states, in our DFT code, 17 runs (616 atoms): 105 to 183 s each on one H100.", "relaxations with a learned potential, and not DFT, 8 runs (576 to 616 atoms): 3 to 11 s each on one shared H100.", "r²SCAN relaxation of the host after the guest has left, in the dipole's cell, with a search for lower electronic states, in our DFT code, 5 runs (616 atoms): 55 to 58 s each on one H100.", "HSE06 single point of the defect in the dipole's cell, with a search for lower electronic states, in our DFT code, 5 runs (616 atoms): 382 to 1,006 s each on one H100.", "HSE06 single point of the host alone in the dipole's cell, with a search for lower electronic states, in our DFT code (616 atoms): 108 s on one H200.", "r²SCAN relaxation of carriers that the clean core traps, in the dipole's cell, with a search for lower electronic states, in our DFT code, 2 runs (616 atoms): 59 to 102 s each on one H200.", "HSE06 single point of carriers that the clean core traps, in the dipole's cell, with a search for lower electronic states, in our DFT code (616 atoms): 102 s on one H200.", "dielectric-dependent r²SCAN hybrid single point of the defect in the dipole's cell, with a search for lower electronic states, in our DFT code (616 atoms): 457 s on one H100.", "dielectric-dependent r²SCAN hybrid single point of the host alone in the dipole's cell, with a search for lower electronic states, in our DFT code (616 atoms): 134 s on one H200.", "r²SCAN relaxation of the host alone in the perfect supercell, with a search for lower electronic states, in our DFT code (576 atoms): 41 s on one H100.", "r²SCAN relaxation of the defect in the perfect supercell, with a search for lower electronic states, in our DFT code, 3 runs (576 atoms): 116 to 162 s each on one H200.", "r²SCAN relaxation of the defect in the perfect supercell, with a search for lower electronic states, in our DFT code (576 atoms): 129 s on one H100.", "HSE06 single point of the defect in the perfect supercell, with a search for lower electronic states, in our DFT code, 2 runs (576 atoms): 608 to 630 s each on one H200.", "HSE06 single point of the host alone in the perfect supercell, with a search for lower electronic states, in our DFT code (576 atoms): 87 s on one H200.", "dielectric-dependent r²SCAN hybrid single point of the defect in the perfect supercell, with a search for lower electronic states, in our DFT code (576 atoms): 501 s on one H200.", "dielectric-dependent r²SCAN hybrid single point of the host alone in the perfect supercell, with a search for lower electronic states, in our DFT code (576 atoms): 114 s on one H200.", "HSE06 single point of the defect in the dipole's cell, with a search for lower electronic states, in our DFT code, which lacked memory, which ended unfinished: 1,972 s on 32 vCPUs (AMD EPYC).", "HSE06 single point of the defect in the dipole's cell, with no search for lower electronic states, in our DFT code (616 atoms): 79 s on one H100.", "HSE06 single point of the defect in the dipole's cell, at another total spin and with no search for lower electronic states, in our DFT code, 2 runs (616 atoms): 89 to 255 s each on one H100."]}